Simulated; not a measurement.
{"formula": "Sr3As2", "space_group": "P-3m1", "property": "effective masses", "method": {"name": "r²SCAN+rVV10 without spin–orbit coupling or phonons, as the bare bands' conductivity masses, averaged over each edge's carriers at 300 K", "program": "The DFT code and BoltzTraP2 26.3.1", "known_error": "In our tests against HSE06 with spin–orbit coupling, r²SCAN's mean masses were 8% off for the electrons of 12 semiconductors and 13% off for the holes of nine, which were mostly too light."}, "notes": ["A carrier's mass is the harmonic mean over directions.", "The distance to the next band is the least at one k-point, among the states within 0.1 eV of the edge."], "caution": "The crystal's structure or ground state is in some doubt; see the notes after the results.", "values": {"electron_mass_mₑ": 0.5, "electron_masses_by_direction_mₑ": {"in the ab plane": 0.53, "along c": 0.44}, "electron_density_of_states_mass_mₑ": 0.77, "effective_density_of_conduction_states_at_300_K_per_cm3": 1.7e+19, "conduction_bottom_at": "K", "distance_to_the_next_conduction_band_eV": 1.4, "hole_mass_mₑ": 0.46, "hole_masses_by_direction_mₑ": {"in the ab plane": 1.7, "along c": 0.19}, "hole_density_of_states_mass_mₑ": 0.76, "effective_density_of_valence_states_at_300_K_per_cm3": 1.7e+19, "valence_top_at": "Γ", "distance_to_the_next_valence_band_eV": 0.92}, "structure": {"cell": {"a": 5.211, "c": 6.88}, "sites": [["Sr", "1a", 0, 0, 0], ["Sr", "2d", "1/3", "2/3", 0.3175], ["As", "2d", "1/3", "2/3", 0.7819]], "relaxed_in": "r²SCAN+rVV10", "starting_structure": "a calculated one from the Alexandria database"}, "ground_state": {"method": "r²SCAN+rVV10", "program": "dft", "energy_above_hull_meV_per_atom": 26, "magnetic_order": "none"}, "notes_on_the_results": {"notes": ["The remaining notes are on the crystal's structure and ground state.", "The crystal lies 26 meV per atom above another structure of this formula, one built by analogy with a form of Sc₃As₂, in space group Pnma.", "At its size, the gap in r²SCAN+rVV10 is typically 20 to 40% too narrow, by our tests, and can be under half the real one."]}, "run_times": {"this_property": ["r²SCAN+rVV10 single point with band energies, 4 runs (5 atoms, 144 k-points): from 8 s (bands at 50 k-points) to 13 s (bands at 130 k-points) on 4 vCPUs (Intel Xeon), summing to 40 s.", "r²SCAN+rVV10 single point with band energies, 2 runs (5 atoms, 144 k-points, bands at 320 k-points): 4 to 5 s each on 16 vCPUs (AMD EPYC).", "BoltzTraP2, band interpolation and Boltzmann transport (5 atoms, 2 bands, 479 irreducible k-points): 24 s on 4 vCPUs (Intel Xeon).", "Together these used 6.7 vCPU-minutes."]}}